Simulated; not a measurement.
{"formula": "Mg6Ir5Zn", "space_group": "Cmmm", "property": "plasma frequency and Fermi velocity", "method": {"name": "r²SCAN", "program": "The DFT code and BoltzTraP2 26.3.1", "known_error": "In our tests on 28 metals, its plasma frequencies missed the measured ones by 13% in the median and were mostly too high, most of all in the magnets Fe and FeSn, at 1.7 and 2.6 times the measured."}, "notes": ["BoltzTraP2 interpolated the bands from 3531 irreducible k-points. The sums over the Fermi surface are at 300 K, without spin–orbit coupling. The plasma frequency is Drude's, unscreened. All electrons are taken to have one mean free path λ, which isn't calculated. Correlations that make electrons heavier are left out."], "structure": {"cell": {"a": 4.365, "b": 13.116, "c": 6.272}, "sites": [["Mg", "4k", 0, 0, 0.2414], ["Mg", "8n", 0, 0.3289, 0.245], ["Ir", "2b", 0.5, 0, 0], ["Ir", "4i", 0, 0.1636, 0], ["Ir", "4j", 0, 0.1616, 0.5], ["Zn", "2c", 0.5, 0, 0.5]], "relaxed_in": "r²SCAN", "starting_structure": "a calculated one from the Alexandria database"}, "values": {"plasma_frequency_eV": 4.98, "rms_fermi_velocity_1e5_m_per_s": 5.93, "resistivity_times_mean_free_path_1e-16_ohm_m2": 13.3, "lowest_plasma_frequency_eV": 4.26, "highest_plasma_frequency_eV": 5.52, "resistivity_times_mean_free_path_along_best_axis_1e-16_ohm_m2": 11.4, "resistivity_times_mean_free_path_along_worst_axis_1e-16_ohm_m2": 17.2}, "ground_state": {"method": "r²SCAN", "program": "dft", "energy_above_hull_meV_per_atom": 76, "magnetic_order": "none"}, "notes_on_the_results": {"notes": ["The plasma frequency is 5.52 eV along a, 5.08 along b and 4.26 along c, with a root mean square of 4.98. On their own k-mesh, these sums have 0.40 states per eV and atom at the Fermi level.", "The resistivity times λ is 11.4 × 10⁻¹⁶ Ω m² along a, 12.6 along b and 17.2 along c, with a harmonic mean of 13.3."]}, "run_times": {"this_property": ["r²SCAN single point with band energies, 11 runs (12 atoms, 270 k-points): from 9 s (bands at 88 k-points) to 66 s (bands at 1,177 k-points) on 16 vCPUs, summing to 4.7 min.", "BoltzTraP2, band interpolation and Boltzmann transport, 4 runs (12 atoms, 7 bands): from 9 s (88 irreducible k-points) to 22 s (1,296 irreducible k-points) on 4 vCPUs, summing to 51 s.", "BoltzTraP2, band interpolation and Boltzmann transport (12 atoms, 7 bands, 3,531 irreducible k-points): 52 s on 32 vCPUs (AMD EPYC).", "Together these used 1.8 vCPU-hours."]}}